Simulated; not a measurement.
{"formula": "Pb2GeS4", "space_group": "P2_1/c", "property": "infrared spectrum", "method": {"name": "r²SCAN+rVV10, from the harmonic vibrations at Γ and the Born charges, with the response to a field in r²SCAN", "program": "dft", "known_error": "In our tests of r²SCAN on 200 measured infrared and Raman lines of 41 crystals, half of the frequencies were within 1.6% and nine in ten within 7%, soft ones worst, but no intensity was compared with a measurement."}, "notes": ["By symmetry, the optical modes are 21Ag + 21Bg, seen in Raman spectra alone; and 20Au + 19Bu, seen in infrared spectra alone.", "Only a few kinds of bond are examined in naming a mode's motion, so it may also stretch others.", "The lines are at their harmonic, transverse frequencies. Stability away from Γ wasn't calculated. Intensities are areas, averaged over directions and for a mole of the formula as it's written. A relative one has the largest as 100, and is null where symmetry forbids the line. Brackets give the direction of the field that is absorbed. Only the main shares of the kinetic energy are given.", "The values leave out spin–orbit coupling.", "The remaining notes are on the crystal's structure and ground state.", "The gap in r²SCAN+rVV10 is typically 20 to 30% too narrow, by our tests.", "With spin–orbit coupling a gap in r²SCAN+rVV10 is usually too narrow, so it needn't be nearer the real one than the gap without."], "caution": "Some of these results are doubtful; see the notes after them.", "structure": {"cell": {"a": 7.966, "b": 9.04, "c": 10.878, "beta": 114.25}, "sites": [["Pb", "4e", 0.0387, 0.1768, 0.3406], ["Pb", "4e", 0.407, 0.0611, 0.1523], ["Ge", "4e", 0.286, 0.6892, 0.9941], ["S", "4e", 0.0811, 0.632, 0.4422], ["S", "4e", 0.2301, 0.5891, 0.7961], ["S", "4e", 0.2481, 0.5157, 0.1258], ["S", "4e", 0.4433, 0.2022, 0.8993]], "relaxed_in": "r²SCAN+rVV10", "starting_structure": "a measured one from the Crystallography Open Database"}, "values": {"infrared_active_lines": 39, "strongest_line_cm-1": 380, "its_intensity_km_per_mol": 289, "total_intensity_km_per_mol": 3173, "highest_polar_longitudinal_frequency_cm-1": 419, "lines": [{"frequency_cm-1": 28, "symmetry": "Bg", "relative_intensity": null, "raman_active": true, "kinetic_energy": "Pb 83%"}, {"frequency_cm-1": 31, "symmetry": "Ag", "relative_intensity": null, "raman_active": true, "kinetic_energy": "Pb 91%"}, {"frequency_cm-1": 37, "symmetry": "Bg", "relative_intensity": null, "raman_active": true, "kinetic_energy": "Pb 85%"}, {"frequency_cm-1": 37, "symmetry": "Ag", "relative_intensity": null, "raman_active": true, "kinetic_energy": "Pb 94%"}, {"frequency_cm-1": 37, "symmetry": "Au (∥ b)", "relative_intensity": 0, "raman_active": false, "kinetic_energy": "Pb 97%"}, {"frequency_cm-1": 39, "symmetry": "Au (∥ b)", "relative_intensity": 1, "raman_active": false, "kinetic_energy": "Pb 88%"}, {"frequency_cm-1": 43, "symmetry": "Ag", "relative_intensity": null, "raman_active": true, "kinetic_energy": "Pb 88%"}, {"frequency_cm-1": 45, "symmetry": "Au (∥ b)", "relative_intensity": 6, "raman_active": false, "kinetic_energy": "Pb 87%"}, {"frequency_cm-1": 46, "symmetry": "Ag", "relative_intensity": null, "raman_active": true, "kinetic_energy": "Pb 86%"}, {"frequency_cm-1": 47, "symmetry": "Bu (⊥ b)", "relative_intensity": 2, "raman_active": false, "kinetic_energy": "Pb 91%"}, {"frequency_cm-1": 48, "symmetry": "Bu (⊥ b)", "relative_intensity": 12, "raman_active": false, "kinetic_energy": "Pb 95%"}, {"frequency_cm-1": 49, "symmetry": "Bg", "relative_intensity": null, "raman_active": true, "kinetic_energy": "Pb 93%"}, {"frequency_cm-1": 50, "symmetry": "Ag", "relative_intensity": null, "raman_active": true, "kinetic_energy": "Pb 83%"}, {"frequency_cm-1": 55, "symmetry": "Bg", "relative_intensity": null, "raman_active": true, "kinetic_energy": "Pb 88%"}, {"frequency_cm-1": 55, "symmetry": "Au (∥ b)", "relative_intensity": 2, "raman_active": false, "kinetic_energy": "Pb 90%"}, {"frequency_cm-1": 59, "symmetry": "Ag", "relative_intensity": null, "raman_active": true, "kinetic_energy": "Pb 90%"}, {"frequency_cm-1": 59, "symmetry": "Au (∥ b)", "relative_intensity": 0, "raman_active": false, "kinetic_energy": "Pb 87%"}, {"frequency_cm-1": 60, "symmetry": "Bu (⊥ b)", "relative_intensity": 12, "raman_active": false, "kinetic_energy": "Pb 79%"}, {"frequency_cm-1": 63, "symmetry": "Bu (⊥ b)", "relative_intensity": 42, "raman_active": false, "kinetic_energy": "Pb 73%, S 18%"}, {"frequency_cm-1": 63, "symmetry": "Bg", "relative_intensity": null, "raman_active": true, "kinetic_energy": "Pb 87%"}, {"frequency_cm-1": 74, "symmetry": "Au (∥ b)", "relative_intensity": 6, "raman_active": false, "kinetic_energy": "S 58%, Ge 27%", "motion": "shifts GeS₄ groups"}, {"frequency_cm-1": 77, "symmetry": "Bg", "relative_intensity": null, "raman_active": true, "kinetic_energy": "S 53%, Ge 34%", "motion": "shifts GeS₄ groups"}, {"frequency_cm-1": 80, "symmetry": "Bg", "relative_intensity": null, "raman_active": true, "kinetic_energy": "Pb 73%, S 17%"}, {"frequency_cm-1": 85, "symmetry": "Ag", "relative_intensity": null, "raman_active": true, "kinetic_energy": "S 53%, Ge 28%, Pb 19%", "motion": "shifts GeS₄ groups"}, {"frequency_cm-1": 86, "symmetry": "Bu (⊥ b)", "relative_intensity": 58, "raman_active": false, "kinetic_energy": "S 43%, Pb 39%, Ge 19%"}, {"frequency_cm-1": 90, "symmetry": "Au (∥ b)", "relative_intensity": 77, "raman_active": false, "kinetic_energy": "S 39%, Pb 31%, Ge 30%", "motion": "shifts GeS₄ groups"}, {"frequency_cm-1": 97, "symmetry": "Bu (⊥ b)", "relative_intensity": 28, "raman_active": false, "kinetic_energy": "Pb 36%, Ge 32%, S 32%"}, {"frequency_cm-1": 98, "symmetry": "Bg", "relative_intensity": null, "raman_active": true, "kinetic_energy": "S 51%, Pb 36%", "motion": "stretches Pb–S"}, {"frequency_cm-1": 102, "symmetry": "Bu (⊥ b)", "relative_intensity": 99, "raman_active": false, "kinetic_energy": "S 52%, Pb 27%, Ge 21%", "motion": "stretches Pb–S"}, {"frequency_cm-1": 105, "symmetry": "Ag", "relative_intensity": null, "raman_active": true, "kinetic_energy": "S 48%, Ge 42%", "motion": "shifts GeS₄ groups"}, {"frequency_cm-1": 116, "symmetry": "Ag", "relative_intensity": null, "raman_active": true, "kinetic_energy": "S 63%, Ge 26%", "motion": "stretches Pb–S"}, {"frequency_cm-1": 116, "symmetry": "Bg", "relative_intensity": null, "raman_active": true, "kinetic_energy": "S 52%, Ge 35%"}, {"frequency_cm-1": 118, "symmetry": "Au (∥ b)", "relative_intensity": 0, "raman_active": false, "kinetic_energy": "S 64%, Ge 28%", "motion": "stretches Pb–S"}, {"frequency_cm-1": 122, "symmetry": "Ag", "relative_intensity": null, "raman_active": true, "kinetic_energy": "S 82%", "motion": "stretches Pb–S"}, {"frequency_cm-1": 125, "symmetry": "Bu (⊥ b)", "relative_intensity": 18, "raman_active": false, "kinetic_energy": "S 86%", "motion": "stretches Pb–S"}, {"frequency_cm-1": 129, "symmetry": "Bg", "relative_intensity": null, "raman_active": true, "kinetic_energy": "S 71%, Ge 22%"}, {"frequency_cm-1": 129, "symmetry": "Au (∥ b)", "relative_intensity": 0, "raman_active": false, "kinetic_energy": "S 94%", "motion": "turns GeS₄ groups"}, {"frequency_cm-1": 134, "symmetry": "Ag", "relative_intensity": null, "raman_active": true, "kinetic_energy": "S 73%, Ge 21%", "motion": "stretches Pb–S"}, {"frequency_cm-1": 138, "symmetry": "Bu (⊥ b)", "relative_intensity": 6, "raman_active": false, "kinetic_energy": "S 85%", "motion": "turns GeS₄ groups"}, {"frequency_cm-1": 139, "symmetry": "Au (∥ b)", "relative_intensity": 2, "raman_active": false, "kinetic_energy": "S 65%, Ge 25%", "motion": "stretches Pb–S"}, {"frequency_cm-1": 149, "symmetry": "Bg", "relative_intensity": null, "raman_active": true, "kinetic_energy": "S 79%, Ge 17%", "motion": "turns GeS₄ groups"}, {"frequency_cm-1": 152, "symmetry": "Ag", "relative_intensity": null, "raman_active": true, "kinetic_energy": "S 87%", "motion": "turns GeS₄ groups"}, {"frequency_cm-1": 163, "symmetry": "Au (∥ b)", "relative_intensity": 5, "raman_active": false, "kinetic_energy": "S 78%, Ge 17%", "motion": "turns GeS₄ groups"}, {"frequency_cm-1": 171, "symmetry": "Bg", "relative_intensity": null, "raman_active": true, "kinetic_energy": "S 89%", "motion": "turns GeS₄ groups"}, {"frequency_cm-1": 175, "symmetry": "Bu (⊥ b)", "relative_intensity": 0, "raman_active": false, "kinetic_energy": "S 96%", "motion": "turns GeS₄ groups"}, {"frequency_cm-1": 179, "symmetry": "Bu (⊥ b)", "relative_intensity": 42, "raman_active": false, "kinetic_energy": "S 77%, Ge 22%", "motion": "bends GeS₄ groups"}, {"frequency_cm-1": 180, "symmetry": "Ag", "relative_intensity": null, "raman_active": true, "kinetic_energy": "S 89%", "motion": "bends GeS₄ groups"}, {"frequency_cm-1": 184, "symmetry": "Au (∥ b)", "relative_intensity": 35, "raman_active": false, "kinetic_energy": "S 89%", "motion": "bends GeS₄ groups"}, {"frequency_cm-1": 189, "symmetry": "Bg", "relative_intensity": null, "raman_active": true, "kinetic_energy": "S 88%", "motion": "bends GeS₄ groups"}, {"frequency_cm-1": 190, "symmetry": "Au (∥ b)", "relative_intensity": 9, "raman_active": false, "kinetic_energy": "S 87%", "motion": "bends GeS₄ groups"}, {"frequency_cm-1": 191, "symmetry": "Ag", "relative_intensity": null, "raman_active": true, "kinetic_energy": "S 97%", "motion": "bends GeS₄ groups"}, {"frequency_cm-1": 201, "symmetry": "Bu (⊥ b)", "relative_intensity": 63, "raman_active": false, "kinetic_energy": "S 81%, Ge 17%", "motion": "bends GeS₄ groups"}, {"frequency_cm-1": 204, "symmetry": "Bg", "relative_intensity": null, "raman_active": true, "kinetic_energy": "S 85%", "motion": "bends GeS₄ groups"}, {"frequency_cm-1": 206, "symmetry": "Ag", "relative_intensity": null, "raman_active": true, "kinetic_energy": "S 82%, Ge 16%", "motion": "bends GeS₄ groups"}, {"frequency_cm-1": 210, "symmetry": "Bu (⊥ b)", "relative_intensity": 55, "raman_active": false, "kinetic_energy": "S 82%, Ge 17%", "motion": "bends GeS₄ groups"}, {"frequency_cm-1": 213, "symmetry": "Au (∥ b)", "relative_intensity": 52, "raman_active": false, "kinetic_energy": "S 87%", "motion": "bends GeS₄ groups"}, {"frequency_cm-1": 217, "symmetry": "Bg", "relative_intensity": null, "raman_active": true, "kinetic_energy": "S 82%, Ge 17%", "motion": "bends GeS₄ groups"}, {"frequency_cm-1": 225, "symmetry": "Au (∥ b)", "relative_intensity": 8, "raman_active": false, "kinetic_energy": "S 95%", "motion": "bends GeS₄ groups"}, {"frequency_cm-1": 226, "symmetry": "Ag", "relative_intensity": null, "raman_active": true, "kinetic_energy": "S 88%", "motion": "bends GeS₄ groups"}, {"frequency_cm-1": 228, "symmetry": "Bu (⊥ b)", "relative_intensity": 66, "raman_active": false, "kinetic_energy": "S 89%", "motion": "bends GeS₄ groups"}, {"frequency_cm-1": 240, "symmetry": "Bu (⊥ b)", "relative_intensity": 27, "raman_active": false, "kinetic_energy": "S 92%", "motion": "bends GeS₄ groups"}, {"frequency_cm-1": 247, "symmetry": "Au (∥ b)", "relative_intensity": 3, "raman_active": false, "kinetic_energy": "S 89%", "motion": "bends GeS₄ groups"}, {"frequency_cm-1": 247, "symmetry": "Bg", "relative_intensity": null, "raman_active": true, "kinetic_energy": "S 92%", "motion": "bends GeS₄ groups"}, {"frequency_cm-1": 249, "symmetry": "Ag", "relative_intensity": null, "raman_active": true, "kinetic_energy": "S 86%", "motion": "bends GeS₄ groups"}, {"frequency_cm-1": 252, "symmetry": "Bg", "relative_intensity": null, "raman_active": true, "kinetic_energy": "S 93%", "motion": "bends GeS₄ groups"}, {"frequency_cm-1": 357, "symmetry": "Bu (⊥ b)", "relative_intensity": 17, "raman_active": false, "kinetic_energy": "S 93%", "motion": "stretches Ge–S"}, {"frequency_cm-1": 358, "symmetry": "Bg", "relative_intensity": null, "raman_active": true, "kinetic_energy": "S 91%", "motion": "stretches Ge–S"}, {"frequency_cm-1": 363, "symmetry": "Ag", "relative_intensity": null, "raman_active": true, "kinetic_energy": "S 81%, Ge 19%", "motion": "stretches Ge–S"}, {"frequency_cm-1": 364, "symmetry": "Au (∥ b)", "relative_intensity": 16, "raman_active": false, "kinetic_energy": "S 79%, Ge 21%", "motion": "stretches Ge–S"}, {"frequency_cm-1": 372, "symmetry": "Au (∥ b)", "relative_intensity": 2, "raman_active": false, "kinetic_energy": "S 84%, Ge 16%", "motion": "stretches Ge–S"}, {"frequency_cm-1": 373, "symmetry": "Ag", "relative_intensity": null, "raman_active": true, "kinetic_energy": "S 79%, Ge 21%", "motion": "stretches Ge–S"}, {"frequency_cm-1": 380, "symmetry": "Bu (⊥ b)", "relative_intensity": 100, "raman_active": false, "kinetic_energy": "S 69%, Ge 30%", "motion": "stretches Ge–S antisymmetrically"}, {"frequency_cm-1": 382, "symmetry": "Bg", "relative_intensity": null, "raman_active": true, "kinetic_energy": "S 70%, Ge 30%", "motion": "stretches Ge–S antisymmetrically"}, {"frequency_cm-1": 386, "symmetry": "Au (∥ b)", "relative_intensity": 93, "raman_active": false, "kinetic_energy": "S 66%, Ge 34%", "motion": "stretches Ge–S antisymmetrically"}, {"frequency_cm-1": 392, "symmetry": "Ag", "relative_intensity": null, "raman_active": true, "kinetic_energy": "S 72%, Ge 28%", "motion": "stretches Ge–S antisymmetrically"}, {"frequency_cm-1": 396, "symmetry": "Bu (⊥ b)", "relative_intensity": 60, "raman_active": false, "kinetic_energy": "S 70%, Ge 30%", "motion": "stretches Ge–S antisymmetrically"}, {"frequency_cm-1": 401, "symmetry": "Bu (⊥ b)", "relative_intensity": 72, "raman_active": false, "kinetic_energy": "S 71%, Ge 28%", "motion": "stretches Ge–S antisymmetrically"}, {"frequency_cm-1": 401, "symmetry": "Bg", "relative_intensity": null, "raman_active": true, "kinetic_energy": "S 72%, Ge 27%", "motion": "stretches Ge–S antisymmetrically"}, {"frequency_cm-1": 410, "symmetry": "Ag", "relative_intensity": null, "raman_active": true, "kinetic_energy": "S 75%, Ge 25%", "motion": "stretches Ge–S antisymmetrically"}, {"frequency_cm-1": 412, "symmetry": "Au (∥ b)", "relative_intensity": 0, "raman_active": false, "kinetic_energy": "S 71%, Ge 28%", "motion": "stretches Ge–S antisymmetrically"}, {"frequency_cm-1": 413, "symmetry": "Bg", "relative_intensity": null, "raman_active": true, "kinetic_energy": "S 71%, Ge 29%", "motion": "stretches Ge–S antisymmetrically"}]}, "ground_state": {"method": "r²SCAN+rVV10", "program": "dft", "energy_above_hull_meV_per_atom": 0, "magnetic_order": "none"}, "notes_on_the_results": {"notes": ["The second strongest line, at 102 cm⁻¹, is 99% as strong as the strongest, so a small error could make them change places.", "The Born charges, as means over directions and each element's atoms, are 3.61 for Pb, 2.80 for Ge and −2.51 for S. A line's dipole needn't follow from the mean Born charges, since their principal values run from 2.62 to 4.42 for Pb, from 1.85 to 3.59 for Ge and from −3.73 to −1.69 for S.", "The remaining notes are on the crystal's structure and ground state.", "The ground state's band edges weren't searched for again with spin–orbit coupling, so its gap with that may be too wide."]}, "run_times": {"this_property": ["r²SCAN+rVV10 finite-difference Γ-point phonons with their ground state (28 atoms, 24 k-points): 7.4 min on 16 vCPUs (Intel Xeon).", "r²SCAN DFPT permittivity and Born charges with their ground state (28 atoms, 24 k-points, further k-points of its own for the field's response): 1.7 min on 16 vCPUs (Intel Xeon).", "Together these used 2.4 vCPU-hours."]}}